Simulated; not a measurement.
{"formula": "AgCuInGaTe4", "space_group": "I-4", "property": "point defect", "of": {"defect": "Ga on In's site"}, "method": {"name": "HSE06 supercell at one k-point, with the atoms held where r²SCAN+rVV10 left them after a search in PBEsol, and corrected for its size", "program": "VASP 6.6.1, with our DFT code for the band gap and the permittivities, and pydefect 0.10.1 for the correction", "known_error": "This sort of defect wasn't checked systematically, but donors' levels deeper than 0.1 eV were 0.3 eV from measured ones on average, and anion vacancies' 0.5 eV."}, "notes": ["Charges from +2 to −2 were calculated, in a supercell of 48 atoms whose images lie 11.6 Å apart. There, at one mean-value k-point, away from Γ, VASP relaxed 16 defect structures with PBEsol, and then, with r²SCAN+rVV10, the best at each charge that the defect held. A relaxation stops, often at its first step in the second functional, once it is predicted to gain under 4 meV more in the first or 8 meV in the second, and that gain is counted. One that runs out of steps may have up to 50 meV left. The size correction (after Kumagai and Oba) uses a static permittivity of 12.8 to 13.4 by axis.", "An electron that might trap itself beside it wasn't sought. Only the nearest neighbours are listed, so longer bonds may be left out.", "The remaining notes are on the crystal's structure and ground state.", "r²SCAN+rVV10 puts Cu's and Ag's filled d levels too high, so such a compound's gap is typically 0.6 to 1.1 eV too narrow, and can close.", "With spin–orbit coupling a gap in r²SCAN+rVV10 is usually too narrow, so it needn't be nearer the real one than the gap without."], "values": {"host_band_gap_eV": 1.1, "stable_charges": [0], "transition_levels": []}, "structure": {"cell": {"a": 6.256, "c": 12.25}, "sites": [["Ag", "2a", 0, 0, 0], ["Cu", "2c", 0, 0.5, 0.25], ["In", "2d", 0, 0.5, 0.75], ["Ga", "2b", 0, 0, 0.5], ["Te", "8g", 0.2241, 0.2581, 0.3744]], "relaxed_in": "r²SCAN+rVV10", "starting_structure": "a calculated one from the Materials Project"}, "ground_state": {"method": "r²SCAN+rVV10", "program": "our DFT code", "energy_above_hull_meV_per_atom": 5, "magnetic_order": "none"}, "notes_on_the_results": {"notes": ["VASP then ran HSE06 on one of the defect's structures and on the perfect cell, with the atoms held. Those are the states that were stable in r²SCAN or might become so, and the hybrid hasn't tested any other charge. The valence-band top is the perfect cell's highest level, moved by r²SCAN's step from its k-point to the true top, and the gap of 1.1 eV is HSE06's by our DFT code. These values leave out spin–orbit coupling, which narrows the ground state's gap by 0.18 eV.", "The defect is neutral at every Fermi level, with no level found in the gap. No positive state was found to be stable in the gap. No negative state was found to be stable in the gap.", "Counting from the valence-band top, the study from r²SCAN+rVV10's energies, in the same gap, has no level in the gap.", "At a charge of 0, it has 4 Te at 2.67 Å, where In had 4 Te at 2.81 Å."]}, "run_times": {"this_property": ["Our DFT code, r²SCAN single point, 2 runs (8 atoms): 13 s (36 k-points) and 27 s (144 k-points) on 4 vCPUs (Intel Xeon Platinum 8488C).", "Our DFT code, r²SCAN single point with band energies, 3 runs (8 atoms): from 14 s (5×5×5 k-mesh, bands at 3 k-points) to 46 s (75 k-points, bands at 4 k-points) on 4 vCPUs, summing to 1.7 min.", "Our DFT code, HSE06 single point with band energies (8 atoms, 75 k-points, bands at 1 k-point): 69 s on 16 vCPUs (Intel Xeon).", "Our DFT code, r²SCAN DFPT Γ-point phonons, permittivity and Born charges with their ground state (8 atoms, 144 k-points, further k-points of its own for the field's response): 2.8 min on 16 vCPUs (Intel Xeon).", "pydefect, finite-size charge corrections, 14 runs: 2 to 3 s each on 4 vCPUs, summing to 38 s.", "Its runs, timed or not, include those on the perfect crystal, and the semilocal search for the defect's structures."]}}